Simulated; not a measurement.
{"material": "P6₃/mmc La(0001) on R-3m Sb(0001)", "family": "joints between two conductors", "design": {"substrate": "Sb", "film": "La", "fit": 1}, "method": "One abrupt interface between two stoichiometric slabs in vacuum, at 0 K, with the film strained to the substrate. Indices are on the axes of each space group's standard setting. Each crystal was relaxed beforehand in r²SCAN+rVV10 in VASP. The learned potential PET-MAD ranked its faces and endings, and with D3 chose the arrangement, and but for magnetic metals and some other magnets set the film's thinning and inner displacements and each slab's far face, which DFT holds as they are. r²SCAN+rVV10 in our DFT code (PAW, 480 eV, dipole correction) relaxed up to 6 Å on each side of the interface, and the same atoms of each slab alone, for up to three pairs of endings. The values are those of the pair with the highest work of separation less the cost of its two cuts, which is the potential's less what the bare slabs gain in DFT.", "check_against_measurements": {"summary": "The works were compared with published values for 30 pairs. The 6 pairs of solid elements, whose values rest on estimated surface energies, were 0.27 J/m² off (root mean square), but the 24 of a metal on a carbide, nitride or boride, mostly measured as liquid drops and then raised by 28% (the median by which the solid metals' calculated surface energies exceed their liquids' measured surface tensions), were 1.3 J/m² too high on average, and their differences hardly beat predicting none (1.15 against 1.26 J/m²). The work functions of 41 faces, nearly all of elements, were 0.31 eV off, and 0.11 eV too low on average. Works between other compounds, and the distance, are unchecked. About a fifth of the library was added after this comparison: most of its magnets, ordered alloys and semimetals, every crystal of over 24 atoms, and those with Pr, Nd or a noble gas.", "properties": {"work of separation": {"bar": "missed, with an error in a change of 1.18 J/m², against a bar of 0.45 and 1.44 for predicting no change", "least_change_taken_as_resolved": "1.45 J/m²"}, "contact potential": {"bar": "missed, with an error in a change of 0.41 eV, against a bar of 0.30 and 0.82 for predicting no change", "least_change_taken_as_resolved": "0.45 eV"}}}, "warnings": ["Nothing tests how far the two crystals would react in time, or whether this interface could be grown. Other faces, endings or oxygen contents can give very different values."], "caution": "Some of these results are doubtful; see the notes after them.", "substrate": {"formula": "Sb", "space_group": "R-3m", "lattice_lengths_A": [4.33, 4.33, 11.337], "face": "(0001)", "cells_in_the_ending": 1, "outer_planes_before_relaxing": "Sb, Sb at 1.5 Å", "bare_work_function_eV": 4.28}, "film": {"formula": "La", "space_group": "P6_3/mmc", "lattice_lengths_A": [3.75, 3.75, 11.956], "face": "(0001)", "cells_in_the_ending": 1, "outer_planes_before_relaxing": "La, La at 3.0 Å", "note": "The lattice lengths are the unstrained crystal's, and the bare levels the strained film's.", "bare_work_function_eV": 3.43}, "fit": "4 cells of La(0001) on 3 of Sb(0001), with [2-1-10] along [10-10], in 48.7 Å² and 40 atoms; the film is strained by +0.0% and +0.0% in the plane and +0.1% along its normal", "values": {"work_of_separation_J_per_m2": 1.36, "shortest_distance_across_A": 3.05, "contact_potential_eV": -0.85}, "standard_errors": {}, "definitions": {"work_of_separation_J_per_m2": "The energy to part the interface into two relaxed slabs, with the film still strained.", "shortest_distance_across_A": "The shortest distance between an atom of the substrate and one of the film.", "contact_potential_eV": "The film's work function less the substrate's, on the bare faces that join."}, "search": ["the learned potential PET-MAD, with D3's dispersion, relaxed 32 placings, and has a work of separation of 1.57 J/m² for this one", "Sb ends, before relaxing and in one cell of its face, in Sb, Sb at 1.5 Å", "La ends, before relaxing and in one cell of its face, in La, La at 3.0 Å"], "other_endings": [], "bonding": "shortest distance across 3.05 Å (La–Sb, the film's atom first); contacts within 1.17 times their covalent radii and 0.7 Å of both atoms' shortest: La–Sb 24.6 per nm² at 3.05–3.87 Å", "structure": {"cell_A": [[0.0, 7.499, 0.0], [-6.494, -3.75, 0.0], [0.0, 0.0, 38.4]], "symbols": "Sb Sb Sb Sb Sb Sb Sb Sb Sb Sb Sb Sb Sb Sb Sb Sb Sb Sb Sb Sb Sb Sb Sb Sb La La La La La La La La La La La La La La La La", "substrate_atoms": 24, "positions_from_the_learned_potential_A": [[-4.33, 0.01, 7.29], [-2.16, 1.25, 8.79], [-4.32, 2.5, 11.11], [-2.16, 3.75, 12.6], [-2.16, 1.25, 14.86], [-4.32, 2.48, 16.39], [-4.36, 0.02, 18.49], [-2.05, 1.09, 20.05], [-6.49, -3.74, 7.29], [-4.33, -2.49, 8.79], [-6.49, -1.25, 11.11], [-4.33, -0.0, 12.6], [-4.33, 5.0, 14.86], [-6.49, -1.23, 16.39], [-6.49, -3.75, 18.29], [-4.41, -2.52, 19.99], [-2.16, 3.75, 7.29], [-6.49, 1.25, 8.79], [-2.16, -1.25, 11.11], [-0.0, 7.5, 12.6], [-6.49, 1.25, 14.86], [-2.22, -1.23, 16.43], [-2.19, 3.74, 18.53], [-0.63, 5.5, 20.33], [-6.33, -0.89, 31.11], [-0.9, 0.98, 28.35], [-6.22, -0.97, 25.15], [-2.3, 3.35, 22.2], [-6.33, 2.86, 31.11], [-0.9, 4.73, 28.35], [-6.05, 2.53, 25.35], [-2.24, -0.85, 22.87], [-3.08, 0.99, 31.11], [-4.15, -0.89, 28.35], [-2.84, 1.01, 25.23], [-4.85, 0.36, 21.78], [-3.08, 4.74, 31.11], [-4.15, 2.86, 28.35], [-3.07, 4.66, 25.67], [-5.91, -3.23, 22.7]], "relaxed_positions_A": [[-4.33, 0.01, 7.29], [-2.16, 1.25, 8.79], [-4.32, 2.5, 11.11], [-2.16, 3.75, 12.6], [-2.16, 1.25, 14.86], [-4.34, 2.49, 16.4], [-4.4, 0.06, 18.64], [-2.08, 1.08, 20.1], [-6.49, -3.74, 7.29], [-4.33, -2.49, 8.79], [-6.49, -1.25, 11.11], [-4.33, 0.0, 12.6], [-4.33, 5.0, 14.86], [-6.5, -1.26, 16.39], [-6.49, -3.74, 18.34], [-4.42, -2.52, 20.0], [-2.16, 3.75, 7.29], [-6.49, 1.25, 8.79], [-2.16, -1.25, 11.11], [0.0, 7.5, 12.6], [-6.49, 1.25, 14.86], [-2.21, -1.24, 16.42], [-2.15, 3.76, 18.65], [-0.66, 5.56, 20.44], [-6.7, -0.95, 31.31], [-1.27, 0.92, 28.54], [-6.34, -0.83, 25.3], [-2.34, 3.36, 22.29], [-6.7, 2.8, 31.31], [-1.27, 4.67, 28.54], [-6.13, 2.61, 25.48], [-2.22, -0.79, 23.0], [-3.45, 0.92, 31.31], [-4.52, -0.96, 28.54], [-2.92, 1.19, 25.35], [-4.9, 0.43, 21.95], [-3.45, 4.67, 31.31], [-4.52, 2.79, 28.54], [-3.18, 4.86, 25.65], [-5.83, -3.1, 22.8]], "largest_force_eV_per_A": 0.065}, "notes_on_the_results": {"warnings": ["Sb has few states at its Fermi level, which its faces, strain or doping can therefore move, and it's calculated without spin–orbit coupling.", "The joined cell has rearranged, moving an atom of La in La by 2.6 Å, and another search could end elsewhere.", "Alone, the slab of La has rearranged, moving an atom of La by 2.1 Å. Its bare levels are that slab's, and the work is measured against it.", "In the joined cell, through much of the slab of La, some distances between neighbours have changed by about 0.4 Å beyond any strain, so it may no longer have the structure that is named."]}, "run_times": ["structure search with the learned potential PET-MAD and D3 (40 atoms): 106 s on 16 vCPUs (AMD EPYC).", "r²SCAN+rVV10 relaxation of a slab in our DFT code, 2 runs (24 to 40 atoms): 30 to 190 s each on 16 vCPUs (AMD EPYC).", "r²SCAN+rVV10 single point of a slab in our DFT code, 2 runs (24 to 40 atoms): 95 to 388 s each on 16 vCPUs (AMD EPYC).", "r²SCAN+rVV10 relaxation of a slab in our DFT code (16 atoms): 309 s on 16 vCPUs (AMD EPYC).", "r²SCAN+rVV10 single point of a slab in our DFT code (16 atoms): 113 s on 16 vCPUs (AMD EPYC)."]}